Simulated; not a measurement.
{"formula": "CaIrPtSi2", "space_group": "I-4m2", "property": "Mössbauer parameters", "of": {"nucleus": "193Ir"}, "method": {"name": "r²SCAN", "program": "dft", "known_error": "These runs use's own PAW data, which differ from the ground state's."}, "notes": ["Spin–orbit coupling is left out, which can move the gradients at and beside Ir and Pt. In our tests it moved some heavy elements' by next to nothing, and Bi's in Bi₂Se₃ by over half."], "caution": "The crystal's structure or ground state is in some doubt; see the notes after the results.", "values": {"sites": {"Ir": {"isomer_shift_mm_per_s": -0.32, "quadrupole_splitting_mm_per_s": -1.78, "Vzz_1e21_V_per_m2": -11.5, "asymmetry": 0, "Vzz_axis": "along c"}}}, "structure": {"cell": {"a": 4.052, "c": 10.214}, "sites": [["Ca", "2a", 0, 0, 0], ["Ir", "2c", 0, 0.5, 0.25], ["Pt", "2d", 0, 0.5, 0.75], ["Si", "4e", 0, 0, 0.3802]], "relaxed_in": "r²SCAN", "starting_structure": "a calculated one from the Alexandria database"}, "ground_state": {"method": "r²SCAN", "program": "dft", "energy_above_hull_meV_per_atom": 56, "magnetic_order": "none"}, "notes_on_the_results": {"notes": ["The parameters are for atoms at rest. Velocities are for the γ ray of 73 keV. The splitting has the sign of eQVzz, for the ground level's tabulated quadrupole moment Q of +751 mb (Stone, IAEA, INDC(NDS)-0833, 2021).", "By Löwdin's projections in the DFT code, Ir's d orbitals hold 8.12 electrons, and dxy + dx²−y² − (dxz + dyz)/2 − dz² is −0.14, with z along the axis of Vzz. These counts move charge from anions to cations, so they compare only between sites with like neighbours, and to about 0.03 electron. A positive imbalance makes Vzz more positive, but uneven p orbitals, which aren't counted, often outweigh it.", "The isomer shift is against Ir metal, from the density at the nucleus by a straight line that is fitted to the measured shifts of 7 sites. So few sites make the known error itself unsure, and five of them are complex ions, which we calculated in salts of our own choice.", "The remaining notes are on the crystal's structure and ground state.", "The crystal lies 56 meV per atom above another structure of this formula, one built by analogy with a form of YIrPtSi₂, in space group P4/nmm."]}, "run_times": {"this_property": ["r²SCAN single point with electric field gradients (5 atoms, 4,800 k-points): 89 s on 4 vCPUs (Intel Xeon).", "r²SCAN single point with electric field gradients on a coarser k-mesh as a check (5 atoms, 2,304 k-points): 34 s on 4 vCPUs (Intel Xeon).", "r²SCAN single point (5 atoms, 1,125 k-points): 22 s on 4 vCPUs (Intel Xeon).", "Together these used 9.7 vCPU-minutes."]}}